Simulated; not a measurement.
{"formula": "LiTi2(PO4)3", "space_group": "R-3c", "property": "orbital make-up of the electronic states", "method": {"name": "r²SCAN, with Löwdin's projections of the states", "program": "our DFT code", "known_error": "In our tests on 61 crystals, our DFT code and VASP agreed within 0.05 eV on a centre and 1 point on a share nine times in ten, but another choice of orbitals often changes a share by 10 to 60% of itself, and typically moves a centre by 0.1 eV, or by 0.3 for an early metal's d and 0.7 for a metal's p."}, "notes": ["Our DFT code projects the states on free atoms' orbitals, made orthogonal by Löwdin's method, and our own script averages over energy, so counts and shares are approximate.", "A shell's centre is the mean energy of the middle 80% of its filled states, over all its element's atoms, and its marks are the means around their 10% and 90% points. Its count includes its share of the bonds, so a formally empty shell has one too.", "What a shell has below the lowest energy that is counted, as in the 2s bands of N, O and F, is left out, so its count can be short.", "Energies are from the valence-band top, and states are counted down to −12 eV. A shell may have gaps between its marks, so its centre is a mean and needn't be a level. Weight in a distant band can pull a mark far out, and the centre too.", "The shares of the highest filled and the lowest empty state are means over any states that are degenerate with them. Those within 0.3 eV can differ, since a flatter band nearby can outweigh that state.", "The rest of the states lies in shells that aren't named, such as most elements' outer s, or in no orbital, as between the atoms. Most metals' empty p shells aren't projected on, so their neighbours' counts and shares take in part of that weight.", "The remaining notes are on the crystal's structure and ground state.", "The gap in r²SCAN is typically 20 to 30% too narrow, by our tests."], "values": {"filled_shells": {"Ti 3d": {"electrons_per_atom": 1.9, "centre_eV": -4.11, "lower_mark_eV": -7.3, "upper_mark_eV": -1.4}, "P 3p": {"electrons_per_atom": 1.0, "centre_eV": -5.36, "lower_mark_eV": -6.4, "upper_mark_eV": -2.6}, "O 2p": {"electrons_per_atom": 5.0, "centre_eV": -3.05, "lower_mark_eV": -6.6, "upper_mark_eV": -0.7}}, "shares_within_0.3_eV_of_the_valence_band_top_percent": {"O 2p": 99, "the rest": 1}, "shares_within_0.3_eV_of_the_conduction_band_bottom_percent": {"Ti 3d": 83, "O 2p": 10, "P 3p": 3, "the rest": 4}, "shares_of_the_highest_filled_state_percent": {"O 2p": 99, "the rest": 1}, "shares_of_the_lowest_empty_state_percent": {"Ti 3d": 84, "O 2p": 10, "P 3p": 1, "the rest": 6}}, "structure": {"cell": {"a": 8.546, "c": 20.785}, "sites": [["Li", "6b", 0, 0, 0], ["Ti", "12c", 0, 0, 0.1409], ["P", "18e", 0.2909, 0, 0.25], ["O", "36f", 0.0009, 0.1878, 0.1899], ["O", "36f", 0.0233, 0.1879, 0.9203]], "relaxed_in": "r²SCAN", "starting_structure": "a measured one from the Crystallography Open Database"}, "ground_state": {"method": "r²SCAN", "program": "our DFT code", "energy_above_hull_meV_per_atom": 0, "magnetic_order": "none"}, "run_times": {"this_property": ["Our DFT code, r²SCAN single point with density of states (36 atoms, 4×4×4 k-mesh, 8×8×8 k-mesh for the density of states): 36 s on 16 vCPUs (AMD EPYC)."]}}